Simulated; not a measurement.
{"series": "Si(CH3)(OC(CF3)(CHC(CF3)(O)))* → SiOC(CF3)(CHC(CF3)(O))* + CH3*, on the clean faces of conductors", "what_changes": "the face", "about": "These values are gathered from the members' own records, and the series may have further members that aren't given here. A pair of members is compared in the methods that have both. The methods disagree on it if two put it in opposite orders, each by more than any stated margin, and it's otherwise too close to tell if one is within that margin. Signs are counted likewise. A percentage is null where the mean size is within the margin. Agreement between methods doesn't show that they're right.", "quantities": [{"quantity": "the reaction's energy, in eV", "methods_and_checks": ["Plane-wave PAW DFT. rev-vdW-DF2 made the structures and vibrations, from starts that learned potentials proposed, and r²SCAN+rVV10, optB88-vdW and RPBE are single points on those structures. optB88-vdW is close kin to rev-vdW-DF2, so their agreement shows little, and RPBE has no dispersion, so it binds large fragments too weakly. A star marks what is adsorbed. Each fragment is alone in its cell on a clean face, where a film that grows is crowded and rough. Energies are electronic, with no zero-point energy unless they say so. Against 9 binding energies of H, O and small molecules on Ru, Rh and Ir, derived from measurements, the mean absolute error was 0.33 eV (29% of the mean size) in rev-vdW-DF2, 0.49 (43%) in r²SCAN+rVV10, 0.33 (29%) in optB88-vdW and 0.29 (25%) in RPBE. In rev-vdW-DF2, all of them were too strong. RPBE's error is mostly that of NH₃ and two alkanes, which it binds too weakly or not at all. In rev-vdW-DF2, 7 differences between them of over 0.2 eV (0.61 on average) were 25% off, and 100% had the right sign. So rev-vdW-DF2 missed our pass mark (0.2 eV and 25%, with differences under 50% off and 85% right in sign). Trends between faces are barely tested. No measured case had a halogen, a precursor or a large ligand, or was on Mo or a compound."], "members": [{"member": "Cu(111)", "rev-vdW-DF2": 1.26, "r²SCAN+rVV10": 1.21, "optB88-vdW": 1.32, "RPBE": 1.26}, {"member": "Ir(111)", "rev-vdW-DF2": 0.73, "r²SCAN+rVV10": 0.71, "optB88-vdW": 0.75, "RPBE": 0.71}, {"member": "Ru(0001)", "rev-vdW-DF2": 0.28, "r²SCAN+rVV10": 0.26, "optB88-vdW": 0.42, "RPBE": 0.56}], "agreement": {"margin": 0.05, "all methods but RPBE": {"on_each_member's_sign": {"agree": 3, "disagree": 0}, "on_each_pair's_order": {"agree": 3, "disagree": 0}}, "all methods": {"on_each_member's_sign": {"agree": 3, "disagree": 0}, "on_each_pair's_order": {"agree": 3, "disagree": 0}}, "r²SCAN+rVV10 against rev-vdW-DF2": {"on_each_member's_sign": {"agree": 3, "disagree": 0}, "on_each_pair's_order": {"agree": 3, "disagree": 0}, "mean_difference": -0.03, "mean_absolute_difference_as_percent_of_the_mean_size": 4.0, "mean_absolute_difference_in_changes_between_members_as_percent_of_their_mean_size": 3.1}, "optB88-vdW against rev-vdW-DF2": {"on_each_member's_sign": {"agree": 3, "disagree": 0}, "on_each_pair's_order": {"agree": 3, "disagree": 0}, "mean_difference": 0.0733, "mean_absolute_difference_as_percent_of_the_mean_size": 9.7, "mean_absolute_difference_in_changes_between_members_as_percent_of_their_mean_size": 12.2}, "RPBE against rev-vdW-DF2": {"on_each_member's_sign": {"agree": 3, "disagree": 0}, "on_each_pair's_order": {"agree": 3, "disagree": 0}, "mean_difference": 0.0867, "mean_absolute_difference_as_percent_of_the_mean_size": 13.2, "mean_absolute_difference_in_changes_between_members_as_percent_of_their_mean_size": 30.6}}}, {"quantity": "the barrier, as the rise from the reactants to the highest of them, the top and the products, in eV", "methods_and_checks": ["Plane-wave PAW DFT. rev-vdW-DF2 made the structures and vibrations, from starts that learned potentials proposed, and r²SCAN+rVV10, optB88-vdW and RPBE are single points on those structures. optB88-vdW is close kin to rev-vdW-DF2, so their agreement shows little, and RPBE has no dispersion, so it binds large fragments too weakly. A star marks what is adsorbed. Each fragment is alone in its cell on a clean face, where a film that grows is crowded and rough. Energies are electronic, with no zero-point energy unless they say so. Against 15 barriers of small molecules on Ru, Rh, Ir and NiAl, derived from measurements (three are those of functionals that match molecular beams, one of them RPBE), the mean absolute error was 0.41 eV (46% of the mean size) in rev-vdW-DF2, 0.50 (55%) in r²SCAN+rVV10, 0.35 (39%) in optB88-vdW and 0.16 (18%) in RPBE. On average rev-vdW-DF2 put the 7 from the gas 0.56 eV (77%) too low, the 5 splittings on the surface 0.29 eV (31%) too low and the 3 recombinations 0.28 eV (22%) too high. In rev-vdW-DF2, 29 differences between them of over 0.2 eV (0.87 on average) were 58% off, and 86% had the right sign. So rev-vdW-DF2 missed our pass mark (0.2 eV and 25%, with differences under 50% off and 85% right in sign). RPBE met it. Trends between faces are barely tested. No measured case had a halogen, a precursor or a large ligand, or was on Mo or a silicide."], "members": [{"member": "Cu(111)", "r²SCAN+rVV10": 1.73, "optB88-vdW": 1.65, "RPBE": 1.51}, {"member": "Ir(111)", "rev-vdW-DF2": 1.27, "r²SCAN+rVV10": 1.27, "optB88-vdW": 1.31, "RPBE": 1.18}, {"member": "Ru(0001)", "rev-vdW-DF2": 1.08, "r²SCAN+rVV10": 1.1, "optB88-vdW": 1.13, "RPBE": 1.18}]}]}